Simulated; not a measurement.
{"formula": "Ti12Al3Sn", "space_group": "Pmmm", "property": "plasma frequency and Fermi velocity", "method": {"name": "r²SCAN", "program": "The DFT code and BoltzTraP2 26.3.1", "known_error": "In our tests on 28 metals, its plasma frequencies missed the measured ones by 13% in the median and were mostly too high, most of all in the magnets Fe and FeSn, at 1.7 and 2.6 times the measured."}, "notes": ["BoltzTraP2 interpolated the bands from 2347 irreducible k-points. The sums over the Fermi surface are at 300 K, without spin–orbit coupling. The plasma frequency is Drude's, unscreened. All electrons are taken to have one mean free path λ, which isn't calculated. Correlations that make electrons heavier are left out.", "These are the figures of the magnetic order that is given, and can change much with that order.", "The remaining notes are on the crystal's structure and ground state.", "r²SCAN can give a metal moments that are too large, or that the real one lacks, and can choose the wrong order."], "caution": "The crystal's structure or ground state is in some doubt; see the notes after the results.", "values": {"plasma_frequency_eV": 2.83, "rms_fermi_velocity_1e5_m_per_s": 2.2, "resistivity_times_mean_free_path_1e-16_ohm_m2": 15.4, "lowest_plasma_frequency_eV": 2.64, "highest_plasma_frequency_eV": 2.92, "resistivity_times_mean_free_path_along_best_axis_1e-16_ohm_m2": 14.5, "resistivity_times_mean_free_path_along_worst_axis_1e-16_ohm_m2": 17.6, "spin_polarisation_of_current_percent": -14}, "structure": {"cell": {"a": 5.187, "b": 5.19, "c": 10.336}, "sites": [["Ti", "2i", 0.2517, 0, 0], ["Ti", "2j", 0.2462, 0, 0.5], ["Ti", "2r", 0, 0.5, 0.1244], ["Ti", "2r", 0, 0.5, 0.3721], ["Ti", "4v", 0.5, 0.2478, 0.2442], ["Al", "1f", 0.5, 0.5, 0], ["Al", "2q", 0, 0, 0.2507], ["Sn", "1h", 0.5, 0.5, 0.5]], "relaxed_in": "r²SCAN", "starting_structure": "a calculated one from the Alexandria database"}, "ground_state": {"method": "r²SCAN", "program": "dft", "energy_above_hull_meV_per_atom": 55, "magnetic_order": "ferromagnetic", "kind_of_order_is_decided_in_this_method": false}, "notes_on_the_results": {"notes": ["The plasma frequency is 2.92 eV along b, 2.91 along a and 2.64 along c, with a root mean square of 2.83.", "The resistivity times λ is 14.5 × 10⁻¹⁶ Ω m² along b, 14.5 along a and 17.6 along c, with a harmonic mean of 15.4.", "The mean plasma frequency is 1.86 eV for the majority spin and 2.13 eV for the minority spin, which add in squares. In these sums the two spins have 0.79 and 0.31 states per eV and atom, with root-mean-square velocities of 1.71 and 3.12 × 10⁵ m/s. With one relaxation time, the current's spin polarisation is 14%, in favour of the minority spin.", "The remaining notes are on the crystal's structure and ground state.", "The magnetic order is undecided, since the lowest states are too close to rank with confidence."]}, "run_times": {"this_property": ["r²SCAN single point with band energies, 24 runs (16 atoms, 300 k-points, spin-polarised): from 28 s (bands at 64 k-points) to 2.9 min (bands at 428 k-points) on 16 vCPUs, summing to 32 min.", "BoltzTraP2, band interpolation and Boltzmann transport, 5 runs (16 atoms, 25 bands): from 8 s (64 irreducible k-points) to 48 s (2,347 irreducible k-points) on 4 vCPUs (AMD EPYC), summing to 90 s.", "Together these used 8.5 vCPU-hours."]}}